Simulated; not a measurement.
{"film": "amorphous In–Ga–Zn oxide (In:Ga:Zn = 2:1:2)", "defect": "one added H", "method": "Plane-wave PAW DFT in VASP 6.6.1, with the potentials In_d, Ga_d_GW, Zn, O and H, at 450 eV, in a periodic amorphous cell of about 72 metal atoms, made self-consistent at the one k-point (¼, ¼, ¼). Each run begins with a rough one in PBEsol, which in a charged cell gives a BRMIX warning, as it starts from neutral atoms. Every run is a single point at a structure that r²SCAN relaxed in our DFT code, in a cell that a learned potential had quenched. A defect's structure is a minimum from a search about one site. It needn't be the lowest there, nor its charge the stable one. The cell has one defect for about 100 O, and a uniform background cancels any charge. Its O are matched to the perfect film's by the least movement, which also names any vacant site, and a distance from the defect is from the nearest of that site and its H. r²SCAN and LAK are meta-GGAs, and HSE06 is a screened hybrid. A shift is a core electron's binding energy, as XPS sees it, less its element's mean in the perfect cell. An initial-state shift has no hole, and is that of the depth of r²SCAN's 1s level, for the metals too. A shift with the hole comes from the cost in total energy of taking an electron from one atom's O 1s, In 3d, Ga 2p or Zn 2p shell and out of the cell, while the valence electrons relax, without spin, and the atoms and the other core electrons are held. That cost less the 1s level's depth is set against its mean over eight O, or two atoms of that metal, drawn at random from the perfect cell, and the difference is added to the initial-state shift. A defect's cell is aligned with the perfect one on the levels of the half of the atoms that lie furthest from the defect. The atoms described are any hydroxyl's O, the nearest metal to any H on metal and, where electrons are trapped, the nearby metal or pair of metals whose spheres gain most s electrons in r²SCAN. Beside an H, those must also match the metals that hold the electrons in our DFT code. If that leaves no O or no metal, the most changed one is added, which is that within 4 Å whose 1s level the defect moves most, up or down. In, Ga and Zn count as bonded to O within 2.65, 2.35 and 2.5 Å, and to H within 2.45, 2.2 and 2.25, and H to O within 1.3.", "film's_making": "The film is modelled by 7 cubic, periodic and stoichiometric cells of 161 atoms, with no surface and no hydrogen of their own. A learned potential cooled each from a melt, at 10 K/ps from 1,900 to 700 K, at no pressure. 1 more of this film's cells was dropped for beginning to crystallise. r²SCAN relaxed the cells to zero pressure, though a cube keeps a shear stress of about 1 GPa, and aged them: it put a vacancy (neutral, and +2) or a proton at each O, or a hydride beside each metal atom, relaxed, undid that and relaxed again, and kept any form that was over 0.04 eV lower with no O–O or metal–metal bond. A wider search can still find lower ones. A sputtered or ALD film isn't made so, and its structure may differ.", "known_errors": "An initial-state shift can have the wrong sign beside a defect: in our first 450 or so defects, r²SCAN's hole added 0.4 to 1.0 eV at a hydroxyl, and took 0.3 to 1.0 eV from a metal with trapped electrons, 0.2 ± 0.1 from a hydride's metal and 0.1 ± 0.2 from an O beside a vacancy. Beside a charged defect that was alone, with no free carriers, the shifts would be roughly 0.2 eV higher for each positive charge and lower for each negative one, which can be 100% of them, and that isn't added. The few drawn atoms leave the zero of the shifts with a hole unsure by about 0.04 eV, or 8% of a shift of 0.5 eV. In five defects' cells, a cutoff of 600 eV or four k-points moved r²SCAN's shifts by at most 0.01 eV, or 2% of their mean size. Between gases, such shifts were within about 5% of those of PySCF with all electrons, though each metal had only two or three gases. No larger cell was tried, and no second code has repeated a film.", "lab_check": "Against hydroxyls' measured O 1s shifts in eight crystalline hydroxides and oxyhydroxides, r²SCAN's were 14% (0.16 eV) off on average, mostly too small, which passes our bar of 25%. LAK's and HSE06's were 12% off. In amorphous InGaZnO₄, ZnGa₂O₄ and ZnAl₂O₄, seven separations of O 1s from a metal's line, less the same in that metal's own oxide, were 92% (0.23 eV) off in r²SCAN, which misses that bar, though the sources themselves scatter by 0.1 to 0.3 eV. The shifts of metal–metal bonds in GaSe and InSe had the right sign and were 33% too small, but are too few for a test. No shift at a vacancy or a hydride was checked.", "series": "XPS shifts: added H atoms in amorphous In–Ga–Zn oxide (In:Ga:Zn = 2:1:2)", "cell": {"name": "cell 5, site 114", "atoms_with_no_defect": "In28 Ga14 Zn28 O91", "side_Å": 12.76, "film's_density_g/cm³": 6.03}, "charge": "−1", "hydrogen_is": "H on metal", "atoms_within_4_Å_of_the_defect_or_described_below,_by_their_numbers_in_this_cell,_xyz_in_Å": "H 161: 0.00 0.00 0.00; Ga 28: 1.18 0.88 -0.49; Ga 33: -0.98 0.25 1.64; O 114: -1.07 -1.53 1.22; O 125: -1.02 2.05 1.05; O 111: 2.53 0.28 0.77; O 71: -0.49 1.74 -1.95; O 90: 1.86 0.20 -2.04; O 147: 0.29 -0.08 2.98; O 83: -1.54 -1.20 -2.28; Zn 46: -2.20 -2.11 -0.21; O 86: 0.83 -2.68 -1.36; In 26: 0.54 -1.23 -2.82; O 91: 1.71 2.66 0.12; O 108: -3.21 0.62 -0.41; Ga 37: 2.64 -1.29 1.64; Zn 67: -1.10 3.13 -0.72; In 5: -2.35 0.80 -2.41; Zn 50: 0.30 -3.44 0.34; O 123: 1.48 -2.69 1.73; Zn 53: 0.55 3.14 1.69; O 154: -2.61 0.48 2.64; In 17: -0.14 -2.23 3.18", "about_this_form": ["This form came from a search for H on metal, which usually isn't the lowest at this charge: in r²SCAN a hydroxyl beside a metal–metal bond is often lower.", "The film doesn't go back once this defect is undone, so its changes include a lasting rearrangement."], "atoms": [{"line": "O 1s of atom 91", "is": "the most changed O within 4 Å", "neighbours_(and_how_many_O_each_metal_has)": "Ga at 1.93 Å (4 O), Ga at 1.95 Å (3 O), Zn at 2.01 Å (4 O), In at 2.55 Å (6 O)", "from_the_defect_Å": 3.16, "in_the_perfect_film": "Ga at 1.87 Å (4 O), Zn at 1.89 Å (4 O), In at 2.12 Å (6 O)", "moved_from_there_Å": 0.64, "initial-state_shift_in_r²SCAN_eV": 0.83, "of_which_the_change_from_the_perfect_film_eV": 1.1, "shift_with_the_hole_eV": {"r²SCAN": 0.86, "LAK": 0.89, "HSE06": 0.89}}, {"line": "Ga 2p of atom 28", "is": "the nearest metal to an H on metal", "neighbours": "O at 1.83, 1.94 and 1.95 Å; H at 1.55 Å; nearest metal Ga at 3.09 Å", "from_the_defect_Å": 1.55, "in_the_perfect_film": "O at 1.84, 1.86, 1.87 and 1.90 Å; nearest metal Ga at 2.88 Å", "moved_from_there_Å": 1.59, "initial-state_shift_in_r²SCAN_eV": 0.26, "of_which_the_change_from_the_perfect_film_eV": 0.16, "shift_with_the_hole_eV": {"r²SCAN": 0.1, "LAK": 0.13, "HSE06": 0.08}}], "other_atoms_within_4_Å": {"columns": "the atom (and its neighbours), its distance from the defect in Å, its initial-state shift in r²SCAN, and the change in that from the perfect film, in eV", "rows": ["Ga 33 (4 O and 1 H, was 4 O) 1.92 0.12 -0.02", "O 114 (InGaZn, was Ga2Zn) 2.23 -0.62 -0.90", "O 125 (InGaZn2) 2.52 0.30 0.09", "O 111 (InGa2) 2.66 0.12 -0.12", "O 71 (In2Zn) 2.66 -0.14 0.75", "O 90 (In2Ga) 2.77 -0.13 0.22", "O 147 (InGa2) 2.99 0.31 -0.24", "O 83 (In3Zn) 3.00 -0.12 0.02", "Zn 46 (5 O) 3.06 -0.18 0.01", "O 86 (In2Zn, was In2GaZn) 3.11 -0.83 -0.64", "In 26 (5 O) 3.13 0.08 -0.03", "O 108 (In3) 3.30 -0.26 0.23", "Ga 37 (4 O) 3.36 -0.19 0.09", "Zn 67 (4 O) 3.40 0.47 0.44", "In 5 (6 O) 3.46 -0.17 0.48", "Zn 50 (4 O, was 5 O) 3.47 -0.53 0.01", "O 123 (In2GaZn) 3.52 -0.24 0.18", "Zn 53 (4 O) 3.61 0.78 0.58", "O 154 (InGaZn2) 3.75 0.12 -0.20", "In 17 (6 O, was 5 O) 3.89 -0.16 -0.40"]}, "initial-state_shifts_in_r²SCAN_of_the_cell's_91_O": {"mean_change_from_the_perfect_film_of_the_12_within_4_Å_eV": 0.04, "greatest_eV": {"here": 1.22, "at_the_same_sites_in_the_perfect_film": 1.16}, "number_over_+0.8_eV": {"here": 5, "at_the_same_sites_in_the_perfect_film": 4}}, "rough_addition_to_the_shifts_beside_the_defect_if_it_were_alone,_with_no_background_or_free_carriers,_as_a_point_charge_in_the_film's_calculated_static_permittivity_eV": -0.2, "mean_seconds_for_one_hole_on_16_vCPUs,_with_the_last_two_starting_from_r²SCAN's_orbitals": {"the start in PBEsol": 218, "r²SCAN": 376, "LAK": 532, "HSE06": 2658}, "run_times": ["r²SCAN ground state, with core levels and field gradients, in VASP, 2 runs (161 to 162 atoms): 564 to 581 s each on 16 vCPUs (AMD EPYC, Intel Xeon).", "single points with a core hole in r²SCAN, then LAK, then HSE06, in VASP, 2 runs (162 atoms): 3,494 to 4,077 s each on 16 vCPUs (AMD EPYC).", "LAK ground state, with core levels and field gradients, in VASP (162 atoms): 805 s on 16 vCPUs (Intel Xeon).", "HSE06 ground state, with core levels and field gradients, in VASP (162 atoms): 2,535 s on 16 vCPUs (Intel Xeon)."]}